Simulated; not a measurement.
{"formula": "ZrI4", "space_group": "C2/c", "property": "refractive index and optical absorption", "method": {"name": "r²SCAN+rVV10 by independent particles, moved to HSE06's gap, without excitons, local fields, phonons or spin–orbit coupling", "program": "dft", "known_error": "In our tests on 54 crystals with direct gaps over 1.2 eV, it missed the refractive index measured below the gap by 3% on average, while Abbe numbers were about a quarter too high, and absorption near the edge was often only half the measured."}, "notes": ["Local fields would lower the index and the absorption most for light polarised perpendicular to its chains. If p, d or f levels of I form a band edge, spin–orbit coupling mixes them, which can brighten a weak or forbidden transition, though not one that parity forbids.", "The onsets share the error of HSE06's gap. In our tests on 150 semiconductors to which it gave 1 to 4 eV, HSE06 missed the measured gap by 0.3 eV on average, and was up to about 1 eV too narrow in ionic ones.", "The remaining notes are on the crystal's structure and ground state.", "The gap of a halide in r²SCAN+rVV10 is typically 25 to 35% too narrow, by our tests.", "With spin–orbit coupling a gap in r²SCAN+rVV10 is usually too narrow, so it needn't be nearer the real one than the gap without."], "caution": "Some of these results are doubtful; see the notes after them.", "values": {"refractive_index_at_long_wavelengths": 2.36, "electronic_permittivity": 5.57, "refractive_index_at_589_nm": 2.63, "refractive_index_at_589_nm_by_polarisation": {"nearly perpendicular to the ab plane": 2.56, "along b": 2.65, "at 6° from a": 2.66}, "birefringence_at_long_wavelengths": 0.071, "birefringence_at_589_nm": 0.102, "abbe_number": null, "onset_of_direct_absorption_at_1_per_μm_eV": 2.69, "onset_above_band_gap_eV": 0.13, "onset_of_direct_absorption_at_10_per_μm_eV": 2.88, "direct_absorption_at_589_nm_per_μm": 0, "efficiency_of_an_ideal_solar_cell_0.5_μm_thick_by_direct_absorption_percent": 8.9}, "structure": {"cell": {"a": 11.826, "b": 11.837, "c": 12.982, "beta": 116.33}, "sites": [["Zr", "8f", 0.078, 0.1398, 0.1247], ["I", "8f", 0.0537, 0.3681, 0.1159], ["I", "8f", 0.0639, 0.117, 0.6207], ["I", "8f", 0.1754, 0.1172, 0.3705], ["I", "8f", 0.1882, 0.3756, 0.8652]], "relaxed_in": "r²SCAN+rVV10", "starting_structure": "a calculated one from the Materials Cloud three-dimensional crystals database, as copied in the data set Massive Atomic Diversity"}, "ground_state": {"method": "r²SCAN+rVV10", "program": "dft", "energy_above_hull_meV_per_atom": 0, "magnetic_order": "none"}, "notes_on_the_results": {"notes": ["Every transition is moved up by 0.54 eV, which makes the least direct gap 2.56 eV, as in HSE06. That is also its band gap.", "The transition across r²SCAN+rVV10's least direct gap, at Γ, is forbidden or nearly so: its Kane energy 2|p|²/m is under 0.01 eV. The first transition at that point whose mean Kane energy is 1 eV or more lies 0.55 eV higher.", "The polarisations' onsets lie close together: their spread, from where one reaches 1 per μm to where all do, is 0.03 eV.", "Up to 10 eV, the mean ε₂, smoothed by 0.1 eV, has peaks of 8.4 at 3.3 eV and 5.4 at 5.1 eV.", "The mean index rises by 0.3476 from 656 to 486 nm, for an Abbe number of 4.7, which doesn't count, since the crystal absorbs at or near those wavelengths.", "Sunlight (AM1.5G) offers 5.5 mA/cm² above the band gap of 2.56 eV, of which a film 500 nm thick on a mirror, with no reflection at its front, absorbs 4.3. With only the radiative loss of a perfect absorber with that gap, a film's efficiency would be 8.9%.", "Spin–orbit coupling, which is left out, narrows the least direct gap by 0.30 eV, and may move the onsets by as much. A solar cell's efficiency could be far from this one.", "The remaining notes are on the crystal's structure and ground state.", "The ground state's band edges weren't searched for again with spin–orbit coupling, so its gap with that may be too wide."]}, "run_times": {"this_property": ["HSE06 single point with band energies (20 atoms, 12 k-points, bands at 5 k-points): 51 s on 32 vCPUs (AMD EPYC).", "r²SCAN+rVV10 single point with independent-particle optics (20 atoms, 30 k-points, 315 bands, k·p interpolation between the k-points): 82 s on 16 vCPUs (AMD EPYC).", "r²SCAN+rVV10 single point with independent-particle optics (20 atoms, 30 k-points, 1 k-point for the optics, 64 empty bands): 40 s on 16 vCPUs (AMD EPYC).", "Together these used 60 vCPU-minutes."]}}